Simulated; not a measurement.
{"fragment": "Ir(acac)3", "formula": "IrC15H21O6", "covered_by": "O*, 8 in the cell, or 5.0 a nm²", "abbreviations": {"acac": "acetylacetonate, C5H7O2"}, "face": "Ir(111)", "about": "Part of a network of reactions for the thermal atomic layer deposition of Ir on itself. The slab was cut from the crystal at rev-vdW-DF2's lattice (a = 3.859 Å), and is 11.1 Å thick, with its lowest 67% of atoms held. In rev-vdW-DF2's tests of this slab with Cl, CO and an adatom, a finer k-mesh than the energies' moved an energy of adsorption by up to 0.02 eV (1.0%), a wider cell (where the site was the same) by 0.05 eV (2.3%), and more held layers by 0.06 eV (2.9%), where the percentages are of those energies' mean size.", "method": "Plane-wave PAW DFT in our DFT code. rev-vdW-DF2 made the structures and vibrations, from starts that learned potentials proposed, and r²SCAN+rVV10, optB88-vdW and RPBE are single points on those structures. optB88-vdW is close kin to rev-vdW-DF2, so their agreement shows little. RPBE has no dispersion, so it binds large fragments too weakly, to the slab and to each other. A star marks what is adsorbed. Energies are electronic, with no zero-point energy unless they say so. PET-MAD ran with D3 dispersion. The slab is Ir150, with its lowest 100 atoms held, in a cell of 1.61 nm² by 32.5 Å, with a dipole correction. Its k-mesh is 2×2 shifted for structures and 3×3 shifted for energies, which are extrapolated from a Gaussian smearing of 0.2 eV. Each energy had a search for lower electronic states. rev-vdW-DF2's also tested for a magnet, and the other methods have spin only where it found one. In a bond or a structure the slab's atoms are marked (s) and the layer's (l), and z is from the slab's highest atom under the layer alone. Atoms count as bonded within 1.22 times the sum of their covalent radii plus 0.1 Å, and hollows of different stacking aren't told apart. Wavenumbers are with the slab held still, so by the reduced mass the stretch of a bond to one of its atoms is too low, by up to about half where that atom is much the lighter. The layer is held still too, so the stretch of a heavy atom's bond to one of its light atoms can be several times too low. The layer's copies are spectators, and whatever the equation names is added to them. Every structure has that same count, which stay whole on the slab but are arranged anew, and its energy is taken against the layer alone, as its own search arranged it, which needn't be the lowest way. What is added can squeeze the spectators into the rest of a small cell, which can cost more than on a wide face at this coverage. Only a metal atom that is added, bare or in a complex, may bond to spectators, and not if one of its ligands is their like. Any other bond to one counts as another species, and so as another step. Whether such a layer would form, or last at a process's temperature, isn't tested here.", "the_layer_alone_in_rev-vdW-DF2": {"copies_by_their_bonds": {"O to 3 Ir": 8}}, "known_errors": ["Against 9 binding energies of H, O and small molecules on Ru, Rh and Ir, derived from measurements, the mean absolute error was 0.33 eV (29% of the mean size) in rev-vdW-DF2, 0.49 (43%) in r²SCAN+rVV10, 0.33 (29%) in optB88-vdW and 0.29 (25%) in RPBE. In rev-vdW-DF2, all of them were too strong. RPBE's error is mostly that of NH₃ and two alkanes, which it binds too weakly or not at all. In rev-vdW-DF2, 7 differences between them of over 0.2 eV (0.61 on average) were 25% off, and 100% had the right sign. So rev-vdW-DF2 missed our pass mark (0.2 eV and 25%, with differences under 50% off and 85% right in sign). Trends between faces are barely tested. No measured case had a halogen, a precursor or a large ligand, or was on Mo or a compound.", "In all 26 whole reactions that were checked against tabulated enthalpies (of metal halides, carbonyls and RuO₄), all four methods put the way from the gaseous precursor to the film too far uphill, by a mean 1.6 to 1.9 eV a molecule (47% to 57% of the mean size). Their spread doesn't show this error, and how it's shared among the steps is unknown.", "That check is of clean faces. Among spectators only two values were checked, water's binding among O on Ru and CO's barrier to burning among O on Rh (with 0.44 of a layer, against the measured 0.5), and the mean absolute error was 0.18 eV (20% of the mean size) in rev-vdW-DF2, 0.33 (37%) in r²SCAN+rVV10, 0.18 (21%) in optB88-vdW and 0.27 (30%) in RPBE. These are too few for a pass.", "A lower arrangement may exist. A fragment that is no step's reactant has seldom had such a start.", "Of 161 random states and tops on covered faces, a search twice as long from another seed found one lower by over 0.1 eV for 29 (18%), by 1.12 eV at most, and only a higher one for 25. It found one for 1 of the 2 that had none.", "In 14 random cases with no spin in the narrower cells, VASP's r²SCAN+rVV10 gave the saddles' heights over their two ends within 0.008 eV of this program's on average (1.0% of their mean size), and 0.04 eV at worst."], "search": "The learned potential PET-MAD relaxed 56 starts, and then 32 changes to the lowest. The starts brought the free molecule down onto the layer or into a hole in it, or took its poses from the clean face, so a lower form may lie behind a barrier. One more had DFT's state on the clean face, held while the spectators settled. Another learned potential relaxed the lowest again. DFT relaxed 6 of the proposed structures.", "reaction": "Ir(acac)3(g) → Ir(acac)3*", "its_energy_eV": {"covered": {"rev-vdW-DF2": -1.65, "r²SCAN+rVV10": -2.5, "optB88-vdW": -1.81, "RPBE": 2.15, "range": "4.65 eV, 229% of their mean size (0.85 eV without RPBE)", "signs": "differ, but only by RPBE's"}, "clean": {"rev-vdW-DF2": -2.22, "r²SCAN+rVV10": -3.06, "optB88-vdW": -2.22, "RPBE": 1.53}}, "rise_from_the_clean_face_eV": {"rev-vdW-DF2": 0.57, "r²SCAN+rVV10": 0.56, "optB88-vdW": 0.41, "RPBE": 0.62, "range": "0.21 eV, 39% of their mean size (0.16 eV without RPBE)", "signs": "agree"}, "in_rev-vdW-DF2": {"bonded": "C to 1 Ir (×3); O to 1 Ir", "bonded_on_the_clean_face": "C to 1 Ir (×4); O to 1 Ir (×2)", "bonds_to_the_slab_Å": {"C8–Ir(s)": [2.18], "C10–Ir(s)": [2.13], "O15–Ir(s)": [2.15], "C36–Ir(s)": [2.36]}, "own_bonds_Å": {"C2–C6": 1.49, "Ir1–O7": 2.03, "C6–O7": 1.27, "C6–C8": 1.47, "C8–C10": 1.51, "C10–C11": 1.52, "Ir1–O15": 2.03, "C10–O15": 1.45, "C16–C20": 1.5, "Ir1–O21": 2.01, "C20–O21": 1.28, "C20–C22": 1.41, "C22–C24": 1.4, "C24–C25": 1.5, "Ir1–O29": 2.02, "C24–O29": 1.29, "C30–C34": 1.5, "Ir1–O35": 2.0, "C34–O35": 1.27, "C34–C36": 1.45, "C36–C38": 1.45, "C38–C39": 1.5, "Ir1–O43": 2.0, "C38–O43": 1.27}, "bader_charge_e": 0.15, "bader_charges_e": {"Ir1": 1.57, "C2": 0.01, "C6": 0.79, "O7": -1.06, "C8": -0.12, "C10": 0.34, "C11": 0.02, "O15": -0.94, "C16": 0.02, "C20": 0.74, "O21": -1.05, "C22": -0.05, "C24": 0.72, "C25": 0.03, "O29": -1.06, "C30": 0.01, "C34": 0.79, "O35": -1.04, "C36": -0.12, "C38": 0.79, "C39": -0.0, "O43": -1.06}, "work_function_eV": {"the_layer_alone": 6.11, "with_it": 4.15}, "wavenumbers_cm-1": "23 38 50 57 60 71 73 80 83 98 131 145 151 164 172 173 180 193 201 204 212 221 233 241 246 260 275 281 285 286 304 313 326 332 341 384 420 436 456 460 468 499 504 540 563 597 617 635 647 648 653 691 697 707 774 777 831 844 911 923 926 929 942 946 967 974 987 995 1004 1005 1008 1014 1018 1021 1032 1065 1140 1178 1181 1194 1215 1264 1311 1329 1334 1338 1349 1350 1351 1378 1385 1394 1395 1399 1403 1417 1418 1419 1421 1421 1424 1428 1453 1478 1496 1514 1524 1534 2833 2880 2900 2933 2936 2940 2949 2955 2956 2999 3002 3009 3010 3017 3041 3043 3046 3049 3055 3056 3110", "to_the_nearest_spectators_Å": ["H13–O(l) 2.40", "H14–O(l) 2.51", "H41–O(l) 2.60"], "structure_Å": "Ir1 0.00 0.00 3.67; C2 -4.21 -0.38 3.46; H3 -5.03 0.13 2.95; H4 -4.38 -0.43 4.55; H5 -4.17 -1.42 3.08; C6 -2.88 0.24 3.19; O7 -1.99 0.07 4.08; C8 -2.70 1.10 2.01; H9 -3.59 1.76 2.05; C10 -1.45 1.93 1.92; C11 -1.38 3.08 2.92; H12 -1.49 2.71 3.95; H13 -0.42 3.62 2.84; H14 -2.20 3.77 2.71; O15 -0.30 1.05 1.96; C16 1.88 3.20 5.76; H17 2.35 3.27 6.75; H18 2.63 3.40 4.98; H19 1.10 3.97 5.66; C20 1.27 1.84 5.52; O21 0.66 1.75 4.39; C22 1.40 0.82 6.48; H23 1.92 1.09 7.40; C24 0.92 -0.49 6.39; C25 1.10 -1.44 7.55; H26 0.12 -1.79 7.89; H27 1.66 -2.32 7.22; H28 1.63 -0.97 8.39; O29 0.31 -1.02 5.39; C30 3.88 -1.57 3.00; H31 4.41 -0.61 2.91; H32 4.06 -1.99 4.00; H33 4.28 -2.29 2.26; C34 2.40 -1.37 2.86; O35 1.95 -0.29 3.35; C36 1.59 -2.46 2.33; H37 2.17 -3.39 2.28; C38 0.22 -2.71 2.74; C39 -0.24 -4.12 2.95; H40 0.00 -4.37 4.00; H41 -1.33 -4.20 2.82; H42 0.29 -4.85 2.32; O43 -0.61 -1.81 3.07; Ir(s) -2.86 0.37 -0.03; Ir(s) -1.45 2.65 -0.08; Ir(s) -0.10 0.33 -0.05; Ir(s) 1.31 -2.05 0.02; O(l) 1.22 4.31 1.23; O(l) -4.18 4.22 1.23; O(l) -2.82 -2.75 1.25"}, "run_times": ["a search for a fragment's layers with the learned potential PET-MAD (179 atoms): 2,130 s on 16 vCPUs (AMD EPYC).", "anneals by molecular dynamics, and relaxations with a learned potential, and not DFT (158 atoms): 141 s on one shared H100.", "relaxations with a learned potential, and not DFT, 2 runs (158 to 201 atoms): 1 to 2 s each on one shared H100.", "rev-vdW-DF2 relaxation of a slab in our DFT code, 10 runs (158 to 201 atoms): 162 to 1,756 s each on 16 vCPUs (AMD EPYC).", "a run of our DFT code that needed more memory, 2 runs (158 atoms): 204 to 214 s each on 16 vCPUs (AMD EPYC).", "rev-vdW-DF2 single point on a slab in our DFT code, with a search for lower electronic states, 2 runs (158 atoms): 683 to 793 s each on 32 vCPUs (AMD EPYC).", "a search for a fragment's poses with the learned potential PET-MAD (193 atoms): 1,381 s on 16 vCPUs (AMD EPYC).", "a search for a fragment's poses among spectators with the learned potential PET-MAD, 2 runs (201 atoms): 894 to 956 s each on 16 vCPUs (AMD EPYC, Intel Xeon).", "a search for spectators' places around a held fragment with the learned potential PET-MAD (201 atoms): 275 s on 16 vCPUs (Intel Xeon).", "r²SCAN+rVV10 single point on a slab in our DFT code, with a search for lower electronic states (158 atoms): 733 s on 16 vCPUs (AMD EPYC).", "optB88-vdW single point on a slab in our DFT code, with a search for lower electronic states (158 atoms): 217 s on 16 vCPUs (AMD EPYC).", "RPBE single point on a slab in our DFT code, with a search for lower electronic states (158 atoms): 166 s on 16 vCPUs (AMD EPYC).", "rev-vdW-DF2 single point on a slab in our DFT code, with a search for lower electronic states (158 atoms): 92 s on 16 vCPUs (AMD EPYC).", "a run of our DFT code that needed more memory (201 atoms): 959 s on 32 vCPUs (AMD EPYC).", "rev-vdW-DF2 single point on a slab in our DFT code, with a search for lower electronic states (201 atoms): 822 s on 60 vCPUs (Intel Xeon).", "rev-vdW-DF2 force constants of an adsorbate by finite differences in our DFT code, 8 runs (201 atoms): 2,423 to 3,894 s each on 16 vCPUs (AMD EPYC, Intel Xeon).", "r²SCAN+rVV10 single point on a slab in our DFT code, with a search for lower electronic states (201 atoms): 570 s on 32 vCPUs (AMD EPYC).", "optB88-vdW single point on a slab in our DFT code, with a search for lower electronic states (201 atoms): 206 s on 32 vCPUs (AMD EPYC).", "RPBE single point on a slab in our DFT code, with a search for lower electronic states (201 atoms): 166 s on 32 vCPUs (AMD EPYC)."]}